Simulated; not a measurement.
{"formula": "BaCaFeF7", "space_group": "P2/c", "property": "phonon spectrum", "method": {"name": "harmonic phonons by finite displacements in r²SCAN+U", "program": "The DFT code for the forces and phonopy 4.13 for the interpolation, with our own scripts for the force constants and sums", "known_error": "In our tests of r²SCAN on magnetic insulators, mostly with a U, the highest optical frequency at Γ, without any longitudinal shift, was typically 1% from the measured one and at worst 35% (17 crystals), and the entropy, which lacks the spins' part, up to 22% too low (4)."}, "notes": ["The force constants are from frozen waves at 8 distinct wavevectors, on a superlattice that is at least 10 Å across.", "The LO–TO splitting is from Born charges and ε∞ found by perturbation theory with PBEsol+U, on the crystal as relaxed in PBEsol+U, with a U of 3.5 eV on Fe, so the longitudinal modes and the highest frequency are less sure than the rest.", "The sums over the modes are given whether or not the crystal survives to each temperature, and leave out anharmonicity, thermal expansion and the spins' part.", "An instability between the calculated wavevectors could be missed, as could a weak one to a uniform strain.", "The Debye temperature is that of a Debye spectrum with the same mean frequency, and can lie far from the usual one, which rests on the sound waves.", "The dispersion's lines are in the reciprocal axes of the conventional cell, and run from Γ up to the wave that doubles the primitive cell. A point with * is interpolated, which is least sure for the lowest branches, and can make a real mode imaginary. At ζ = 0 the longitudinal modes have their shift for that direction. Only the lowest and the highest modes are listed, and … stands for the rest.", "Wavevectors q are in the reciprocal axes of the conventional cell.", "The remaining notes are on the crystal's structure and ground state.", "In our tests on five chlorides and bromides, the gap in r²SCAN with a U was up to 1.5 eV too narrow. We have tested no fluoride, whose gap may be several eV too narrow.", "r²SCAN+U can choose the wrong magnetic order, or give one to a crystal that really has none."], "structure": {"cell": {"a": 5.428, "b": 5.435, "c": 19.715, "beta": 103.71}, "sites": [["Ba", "4g", 0.1785, 0.2398, 0.4309], ["Ca", "2e", 0, 0.6798, 0.25], ["Ca", "2f", 0.5, 0.2099, 0.25], ["Fe", "4g", 0.3244, 0.2265, 0.6193], ["F", "4g", 0.0035, 0.2846, 0.9439], ["F", "4g", 0.1496, 0.0207, 0.6777], ["F", "4g", 0.24, 0.3795, 0.3102], ["F", "4g", 0.2474, 0.4971, 0.6756], ["F", "4g", 0.3412, 0.0631, 0.0632], ["F", "4g", 0.3696, 0.1218, 0.8146], ["F", "4g", 0.4778, 0.4061, 0.5596]], "relaxed_in": "r²SCAN+U (U = 2.5 eV on Fe)", "starting_structure": "a guess, made by putting other elements into another crystal's structure, and relaxing or resizing it with learned potentials"}, "values": {"has_imaginary_modes": false, "highest_frequency_cm-1": 594, "optical_frequencies_at_gamma_cm-1": [32, 37, 40, 41, 49, 55, 59, 59, 60, 66, 72, 73, 75, 79, 84, 89, 89, 103, 103, 115, 116, 117, 119, 120, 121, 124, 128, 130, 130, 134, 134, 141, 143, 143, 144, 153, 154, 165, 167, 176, 176, 180, 180, 184, 193, 194, 196, 199, 201, 201, 204, 208, 209, 209, 210, 221, 230, 231, 233, 234, 235, 253, 257, 260, 261, 261, 262, 273, 274, 284, 285, 286, 287, 289, 291, 301, 302, 304, 304, 306, 308, 311, 314, 315, 327, 336, 338, 344, 344, 355, 357, 358, 362, 374, 376, 376, 387, 392, 402, 404, 404, 456, 462, 472, 475, 479, 480, 481, 481, 491, 526, 527, 536, 552, 576, 590, 590], "frequencies_at_zone_boundary_cm-1": {"q = (0, 0, 1/2)": [16, 16, 23, 23, 44, 44, 49, 49, 53, 53, 60, 60, 61, 61, 72, 72, 78, 78, 91, 91, 111, 111, 117, 117, 121, 121, 122, 122, 128, 128, 135, 135, 136, 136, 140, 140, 143, 143, 154, 154, 166, 166, 176, 176, 180, 180, 188, 188, 197, 197, 198, 198, 203, 203, 208, 208, 210, 210, 231, 231, 233, 233, 236, 236, 256, 256, 260, 260, 264, 264, 274, 274, 286, 286, 288, 288, 296, 296, 303, 303, 304, 304, 309, 309, 315, 315, 327, 327, 337, 337, 344, 344, 356, 356, 361, 361, 374, 374, 389, 389, 401, 401, 406, 406, 462, 462, 474, 474, 478, 478, 482, 482, 527, 527, 535, 535, 576, 576, 590, 590], "q = (1/2, 1/2, 0)": [27, 32, 59, 62, 68, 68, 76, 82, 82, 83, 88, 89, 90, 95, 101, 102, 106, 106, 110, 111, 114, 115, 117, 121, 126, 126, 126, 131, 132, 134, 136, 138, 143, 145, 146, 150, 151, 152, 154, 156, 162, 162, 168, 169, 171, 175, 175, 179, 184, 188, 193, 196, 204, 206, 206, 207, 233, 234, 238, 238, 243, 243, 247, 249, 252, 257, 264, 267, 268, 270, 270, 277, 279, 281, 293, 293, 294, 296, 304, 308, 308, 309, 311, 311, 313, 315, 315, 323, 331, 332, 336, 337, 338, 344, 349, 350, 370, 374, 388, 393, 401, 404, 412, 414, 475, 476, 479, 483, 484, 488, 491, 493, 502, 502, 506, 510, 548, 551, 574, 575], "q = (1/2, 1/2, 1/2)": [30, 30, 61, 61, 68, 68, 77, 77, 84, 84, 90, 90, 91, 91, 103, 103, 108, 108, 109, 109, 114, 114, 120, 120, 125, 125, 130, 130, 133, 133, 136, 136, 144, 144, 148, 148, 151, 151, 155, 155, 163, 163, 167, 167, 173, 173, 178, 178, 185, 185, 198, 198, 201, 201, 208, 208, 234, 234, 238, 238, 242, 242, 250, 250, 255, 255, 264, 264, 269, 269, 275, 275, 279, 279, 293, 293, 296, 296, 305, 305, 308, 308, 311, 311, 314, 314, 320, 320, 331, 331, 336, 336, 342, 342, 350, 350, 372, 372, 390, 390, 403, 403, 413, 413, 474, 474, 482, 482, 486, 486, 492, 492, 502, 502, 508, 508, 550, 550, 574, 574], "q = (0, 1/2, 0)": [58, 62, 63, 65, 66, 72, 74, 74, 74, 77, 81, 81, 82, 85, 92, 92, 92, 97, 97, 102, 103, 104, 112, 113, 117, 118, 119, 123, 127, 132, 140, 141, 141, 146, 146, 149, 150, 154, 158, 165, 165, 167, 176, 179, 180, 180, 192, 195, 196, 203, 204, 205, 205, 208, 209, 213, 214, 226, 227, 228, 230, 232, 243, 244, 252, 253, 258, 262, 265, 272, 272, 274, 279, 282, 283, 283, 286, 288, 291, 293, 295, 302, 306, 307, 307, 309, 324, 328, 329, 340, 342, 343, 345, 349, 367, 369, 370, 370, 376, 381, 386, 403, 403, 425, 467, 472, 476, 482, 482, 487, 497, 500, 506, 515, 518, 525, 553, 565, 581, 592], "q = (1/2, 0, 0)": [60, 62, 63, 64, 66, 69, 74, 74, 74, 78, 80, 81, 87, 91, 95, 97, 100, 100, 101, 104, 104, 111, 113, 114, 116, 117, 119, 120, 132, 134, 137, 137, 138, 145, 145, 148, 151, 152, 162, 163, 167, 172, 173, 175, 180, 181, 182, 183, 199, 200, 201, 204, 211, 211, 212, 213, 223, 224, 227, 231, 234, 235, 238, 239, 245, 245, 259, 263, 265, 269, 272, 273, 285, 285, 287, 289, 291, 291, 293, 297, 300, 301, 303, 306, 306, 313, 314, 315, 330, 334, 337, 343, 352, 353, 363, 364, 373, 376, 377, 378, 395, 407, 409, 420, 464, 472, 472, 476, 486, 490, 492, 500, 503, 513, 518, 521, 559, 564, 585, 591], "q = (1/2, 0, 1/2)": [61, 61, 65, 65, 68, 68, 74, 74, 76, 76, 80, 80, 90, 90, 96, 96, 99, 99, 101, 101, 107, 107, 114, 114, 117, 117, 123, 123, 131, 131, 136, 136, 142, 142, 148, 148, 151, 151, 163, 163, 170, 170, 175, 175, 181, 181, 182, 182, 198, 198, 204, 204, 211, 211, 213, 213, 224, 224, 229, 229, 235, 235, 238, 238, 244, 244, 260, 260, 270, 270, 271, 271, 286, 286, 288, 288, 290, 290, 295, 295, 299, 299, 306, 306, 309, 309, 315, 315, 331, 331, 341, 341, 352, 352, 364, 364, 374, 374, 378, 378, 398, 398, 418, 418, 467, 467, 474, 474, 486, 486, 499, 499, 508, 508, 520, 520, 561, 561, 588, 588], "q = (0, 1/2, 1/2)": [62, 62, 65, 65, 66, 66, 73, 73, 76, 76, 81, 81, 85, 85, 92, 92, 95, 95, 102, 102, 103, 103, 108, 108, 117, 117, 122, 122, 132, 132, 140, 140, 141, 141, 147, 147, 152, 152, 163, 163, 166, 166, 177, 177, 179, 179, 192, 192, 198, 198, 205, 205, 207, 207, 212, 212, 220, 220, 227, 227, 231, 231, 243, 243, 252, 252, 261, 261, 271, 271, 272, 272, 278, 278, 284, 284, 287, 287, 293, 293, 299, 299, 306, 306, 308, 308, 324, 324, 336, 336, 342, 342, 348, 348, 368, 368, 370, 370, 378, 378, 391, 391, 417, 417, 471, 471, 475, 475, 486, 486, 500, 500, 508, 508, 523, 523, 558, 558, 588, 588]}, "dispersion_cm-1": {"(ζ, 0, 0)": {"ζ = 0": [0, 0, 0, 32, 37, 40, 41, 49, 55, 59, 60, 60, 66, 73, 75, 77, 79, "…", 536, 570, 576, 590, 590], "ζ = 1/4*": [36, 43, 49, 50, 58, 59, 61, 63, 70, 72, 72, 76, 80, 80, 84, "…", 525, 562, 567, 587, 592], "ζ = 1/2": [60, 62, 63, 64, 66, 69, 74, 74, 74, 78, 80, 81, 87, 91, 95, "…", 521, 559, 564, 585, 591]}, "(0, ζ, 0)": {"ζ = 0": [0, 0, 0, 32, 37, 41, 41, 49, 55, 59, 59, 62, 66, 72, 75, 79, 80, "…", 540, 552, 585, 590, 590], "ζ = 1/4*": [35, 41, 49, 53, 57, 57, 60, 63, 66, 68, 73, 75, 77, 79, 83, "…", 527, 554, 572, 584, 592], "ζ = 1/2": [58, 62, 63, 65, 66, 72, 74, 74, 74, 77, 81, 81, 82, 85, 92, "…", 525, 553, 565, 581, 592]}, "(0, 0, ζ)": {"ζ = 0": [0, 0, 0, 32, 37, 40, 42, 49, 55, 59, 60, 60, 66, 72, 73, 75, 79, "…", 536, 574, 576, 590, 590], "ζ = 1/4*": [9, 9, 23, 28, 30, 45, 46, 49, 55, 59, 60, 60, 64, 68, 72, "…", 536, 575, 577, 590, 590], "ζ = 1/2": [16, 16, 23, 23, 44, 44, 49, 49, 53, 53, 60, 60, 61, 61, 72, 72, 79, 79, 91, 91, 111, 111, 117, 117, 121, 121, 122, 122, 128, 128, "…", 482, 482, 527, 527, 535, 535, 576, 576, 590, 590]}}, "density_of_states": {"bin_width_cm-1": 40, "percent_of_modes": [1, 8, 12, 12, 10, 9, 9, 12, 6, 6, 2, 3, 6, 2, 2]}, "mean_frequency_cm-1": 251, "mean_frequency_by_element_cm-1": {"Ba": 91, "Ca": 227, "Fe": 286, "F": 272}, "debye_temperature_of_the_mean_frequency_K": 481, "widest_gap_cm-1": 31, "branch_groups": [{"branches": 104, "range_cm-1": [0, 425], "kinetic_energy_percent": {"F": 69, "Ba": 12, "Ca": 11}}, {"branches": 16, "range_cm-1": [456, 594], "kinetic_energy_percent": {"F": 76, "Fe": 23}}], "zero_point_energy_meV_per_atom": 46.6, "vibrational_free_energy_meV_per_atom": {"50 K": 46, "100 K": 44, "200 K": 30, "298 K": 7, "600 K": -104, "1000 K": -309}, "vibrational_entropy_J_per_K_mol_atoms": {"50 K": 2.4, "100 K": 7.9, "200 K": 18.5, "298 K": 26.6, "600 K": 42.7, "1000 K": 55.1}, "isochoric_heat_capacity_J_per_K_mol_atoms": {"50 K": 4.9, "100 K": 11.4, "200 K": 18.7, "298 K": 21.6, "600 K": 24.0, "1000 K": 24.6}, "isochoric_specific_heat_at_298_K_J_per_g_K": 0.59, "mean_on_site_force_constant_N_per_m": {"Ba": 87, "Ca": 140, "Fe": 362, "F": 103}, "rms_displacement_along_one_axis_at_298_K_Å": {"Ba": 0.105, "Ca": 0.089, "Fe": 0.086, "F": 0.126}, "rms_displacement_along_one_axis_at_0_K_Å": {"Ba": 0.04, "Ca": 0.048, "Fe": 0.041, "F": 0.067}, "rms_displacement_by_axis_at_298_K_Å": {"Ba": {"a": 0.107, "b": 0.111, "c": 0.095}, "Ca": {"a": 0.087, "b": 0.088, "c": 0.091}, "Fe": {"a": 0.088, "b": 0.09, "c": 0.081}, "F": {"a": 0.126, "b": 0.13, "c": 0.124}}}, "ground_state": {"method": "r²SCAN+U", "program": "dft", "energy_above_hull_meV_per_atom": 3, "magnetic_order": "antiferromagnetic"}, "notes_on_the_results": {"notes": ["The optical frequencies at Γ are without the shift of the longitudinal modes, which takes none above the highest.", "The zone's boundary is listed only where a wave doubles the cell. The softest mode there has 42% of its kinetic energy on F, 30% on Ba, 17% on Fe and 12% on Ca. F moves furthest.", "The forces are those of its calculated antiferromagnetic order at 0 K."]}, "run_times": {"this_property": ["r²SCAN+U single point, 274 runs (spin-polarised): from 45 s (40 atoms, 64 k-points) to 8.5 min (80 atoms, 32 k-points) on 16 vCPUs, summing to 15 h.", "PBEsol+U single point (40 atoms, 18 k-points, spin-polarised): 92 s on 4 vCPUs (Intel Xeon).", "PBEsol+U single point (40 atoms, 72 k-points, spin-polarised): 1.8 min on 16 vCPUs (Intel Xeon).", "PBEsol+U relaxation (40 atoms, 18 k-points, spin-polarised, 5 steps): 38 s on 16 vCPUs (Intel Xeon).", "PBEsol+U single point with band energies, 2 runs (40 atoms, 72 k-points, spin-polarised): 2.5 min (bands at 25 k-points) and 3.1 min (bands at 53 k-points) on 16 vCPUs (Intel Xeon).", "PBEsol+U DFPT permittivity and Born charges with their ground state (40 atoms, 18 k-points, further k-points of its own for the field's response, spin-polarised): 2.0 min on 16 vCPUs (Intel Xeon).", "phonopy, phonon spectrum and thermal properties from given force constants (40 atoms): 13 s on 4 vCPUs (AMD EPYC).", "phonopy, phonon density of states from given force constants (40 atoms): 5 s on 4 vCPUs (AMD EPYC).", "phonopy, phonon dispersion from given force constants (40 atoms): 2 s on 4 vCPUs (AMD EPYC).", "Together these used 240 vCPU-hours."]}}